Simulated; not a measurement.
{"formula": "KLaP4O12", "space_group": "P2_1", "property": "electric field gradients and quadrupole couplings", "method": {"name": "r²SCAN", "program": "dft", "known_error": "In our tests on 74 crystals, 83 quadrupole couplings of various elements lay typically 10% from the measured ones, and within 25% four times in five, though small ones can be far off."}, "notes": ["The gradients are for atoms at rest. Vzz is the tensor's principal value of largest size. A coupling is the size of eQVzz/h, for the isotope's tabulated quadrupole moment Q (Stone, IAEA, INDC(NDS)-0833, 2021). A site's number counts its element's sites in the structure's order.", "The remaining notes are on the crystal's structure and ground state.", "The gap in r²SCAN is typically 20 to 30% too narrow, by our tests."], "caution": "Some of these results are doubtful; see the notes after them.", "structure": {"cell": {"a": 7.335, "b": 8.585, "c": 8.104, "beta": 92.06}, "sites": [["K", "2a", 0.2298, 0.0104, 0.2798], ["La", "2a", 0.2661, 0.693, 0.758], ["P", "2a", 0.0674, 0.0705, 0.899], ["P", "2a", 0.1236, 0.4397, 0.3954], ["P", "2a", 0.3969, 0.2686, 0.8922], ["P", "2a", 0.4979, 0.0457, 0.6195], ["O", "2a", 0.0413, 0.2869, 0.3491], ["O", "2a", 0.0468, 0.5727, 0.2724], ["O", "2a", 0.0582, 0.6045, 0.9649], ["O", "2a", 0.1091, 0.4982, 0.5672], ["O", "2a", 0.1855, 0.9311, 0.9248], ["O", "2a", 0.1873, 0.2224, 0.8641], ["O", "2a", 0.3326, 0.4323, 0.3467], ["O", "2a", 0.3299, 0.9481, 0.6113], ["O", "2a", 0.4186, 0.4266, 0.8206], ["O", "2a", 0.4556, 0.2387, 0.0676], ["O", "2a", 0.4708, 0.6475, 0.5258], ["O", "2a", 0.491, 0.6456, 0.2144]], "relaxed_in": "r²SCAN", "starting_structure": "a calculated one from the Materials Project"}, "values": {"sites": {"K": {"Vzz_1e21_V_per_m2": 2.08, "asymmetry": 0.62, "isotope": "39K", "quadrupole_coupling_size_MHz": 3.04, "highest_NQR_line_MHz": 1.61}, "La": {"Vzz_1e21_V_per_m2": -5.41, "asymmetry": 0.87, "Vzz_axis": "at 52° to its shortest bond (to O)", "isotope": "139La", "quadrupole_coupling_size_MHz": 26.9, "highest_NQR_line_MHz": 5.3}, "P1": {"Vzz_1e21_V_per_m2": -6.68, "asymmetry": 0.5}, "P2": {"Vzz_1e21_V_per_m2": -7.78, "asymmetry": 0.58}, "P3": {"Vzz_1e21_V_per_m2": -7.87, "asymmetry": 0.71}, "P4": {"Vzz_1e21_V_per_m2": -6.99, "asymmetry": 0.46}, "O1": {"Vzz_1e21_V_per_m2": 8.21, "asymmetry": 0.22, "isotope": "17O", "quadrupole_coupling_size_MHz": 5.08, "highest_NQR_line_MHz": 1.51}, "O2": {"Vzz_1e21_V_per_m2": 13.6, "asymmetry": 0.43, "isotope": "17O", "quadrupole_coupling_size_MHz": 8.4, "highest_NQR_line_MHz": 2.44}, "O3": {"Vzz_1e21_V_per_m2": 8.63, "asymmetry": 0.2, "isotope": "17O", "quadrupole_coupling_size_MHz": 5.34, "highest_NQR_line_MHz": 1.59}, "O4": {"Vzz_1e21_V_per_m2": 8.49, "asymmetry": 0.17, "isotope": "17O", "quadrupole_coupling_size_MHz": 5.26, "highest_NQR_line_MHz": 1.57}, "O5": {"Vzz_1e21_V_per_m2": 8.38, "asymmetry": 0.41, "isotope": "17O", "quadrupole_coupling_size_MHz": 5.19, "highest_NQR_line_MHz": 1.51}, "O6": {"Vzz_1e21_V_per_m2": 13.8, "asymmetry": 0.33, "isotope": "17O", "quadrupole_coupling_size_MHz": 8.52, "highest_NQR_line_MHz": 2.5}, "O7": {"Vzz_1e21_V_per_m2": 13.6, "asymmetry": 0.37, "isotope": "17O", "quadrupole_coupling_size_MHz": 8.43, "highest_NQR_line_MHz": 2.46}, "O8": {"Vzz_1e21_V_per_m2": 8.3, "asymmetry": 0.21, "isotope": "17O", "quadrupole_coupling_size_MHz": 5.14, "highest_NQR_line_MHz": 1.53}, "O9": {"Vzz_1e21_V_per_m2": 8.66, "asymmetry": 0.23, "isotope": "17O", "quadrupole_coupling_size_MHz": 5.36, "highest_NQR_line_MHz": 1.59}, "O10": {"Vzz_1e21_V_per_m2": 8.62, "asymmetry": 0.24, "isotope": "17O", "quadrupole_coupling_size_MHz": 5.34, "highest_NQR_line_MHz": 1.58}, "O11": {"Vzz_1e21_V_per_m2": 8.12, "asymmetry": 0.11, "isotope": "17O", "quadrupole_coupling_size_MHz": 5.03, "highest_NQR_line_MHz": 1.5}, "O12": {"Vzz_1e21_V_per_m2": 14.3, "asymmetry": 0.33, "isotope": "17O", "quadrupole_coupling_size_MHz": 8.88, "highest_NQR_line_MHz": 2.61}}}, "ground_state": {"method": "r²SCAN", "program": "dft", "energy_above_hull_meV_per_atom": 0, "magnetic_order": "none"}, "notes_on_the_results": {"notes": ["Where the asymmetry is near 1, Vzz's sign and axis say little."]}, "run_times": {"this_property": ["r²SCAN single point with electric field gradients (36 atoms, 90 k-points): 27 s on 16 vCPUs (AMD EPYC)."]}}